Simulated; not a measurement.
{"formula": "ZnGa4As4S", "space_group": "R3m", "property": "point defect", "of": {"defect": "C on As's site", "site": ["As", "3a", 0, 0, 0.7477]}, "method": {"name": "DD-RSH-CAM supercell at one k-point, with the atoms held where r²SCAN left them after a search in PBEsol, and corrected for its size", "program": "VASP 6.6.1, with our DFT code for the band gap and the permittivities, and pydefect 0.10.1 for the correction", "known_error": "Four deep acceptors' levels were 0.4 to 1.2 eV deeper than measured."}, "notes": ["Only the nearest neighbours are listed, so longer bonds may be left out.", "A shallow level's depth isn't the hybrid's own, since the model takes its mass and permittivity from the study in r²SCAN."], "caution": "Some of these results are doubtful; see the notes after them.", "structure": {"cell": {"a": 3.977, "c": 48.6}, "sites": [["Zn", "3a", 0, 0, 0], ["Ga", "3a", 0, 0, 0.1994], ["Ga", "3a", 0, 0, 0.3978], ["Ga", "3a", 0, 0, 0.6003], ["Ga", "3a", 0, 0, 0.7985], ["As", "3a", 0, 0, 0.1486], ["As", "3a", 0, 0, 0.5496], ["As", "3a", 0, 0, 0.7477], ["As", "3a", 0, 0, 0.9505], ["S", "3a", 0, 0, 0.3501]], "relaxed_in": "r²SCAN", "starting_structure": "a calculated one, made by putting other elements into a structure from the Materials Project or the Crystallography Open Database and relaxing it with the learned potential PET-OMat"}, "values": {"host_band_gap_eV": 1.61, "stable_charges": [0, -1], "transition_levels": [{"charges": "0/-1", "above_valence_band_eV": 0.04, "below_conduction_band_eV": 1.58, "kind": "shallow acceptor"}]}, "ground_state": {"method": "r²SCAN", "program": "our DFT code", "energy_above_hull_meV_per_atom": 22, "magnetic_order": "none"}, "notes_on_the_results": {"notes": ["Charges from +1 to −1 were calculated, in a supercell of 70 atoms whose images lie 10.5 Å apart. There, at one mean-value k-point, away from Γ, VASP relaxed ten defect structures with PBEsol, and then, with r²SCAN, the best at each charge that the defect held. A relaxation stops, often at its first step in the second functional, once it is predicted to gain under 4 meV more in the first or 8 meV in the second, and that gain is counted. One that runs out of steps may have up to 50 meV left. The size correction (after Kumagai and Oba) uses a static permittivity of 12.3 to 12.8 by axis. Of three sites it is on the one that is lowest at a charge of −1, by 0.22 and 0.65 eV in PBEsol. Its other charges were started only there, and on another site its levels may differ. Of the four sites that As has, only three were calculated.", "VASP then ran DD-RSH-CAM on two of the defect's structures and on the perfect cell, with the atoms held. Those are the states that were stable in r²SCAN or might become so, and the hybrid hasn't tested any other charge. The valence-band top is the perfect cell's highest level, moved by r²SCAN's step from its k-point to the true top, and the gap of 1.6 eV is DD-RSH-CAM's by our DFT code. DD-RSH-CAM's share of exact exchange falls from 100% at short range to 10% at long range, which is the inverse of the crystal's electronic permittivity, and is half way between at 0.4 Å.", "As the Fermi level rises through the gap, the defect's charge goes from 0 to −1. (0/−1) is shallow: no deeper state of its hole was found, and a hydrogen-like model with a calculated band mass of 0.43 free-electron masses binds it by roughly 0.037 eV. No positive state was found to be stable in the gap.", "Counting from the valence-band top, the study from r²SCAN's energies, in HSE06's gap of 1.4 eV, has (0/−1) shallow, about 0.037 eV from the valence-band top by a hydrogen-like model.", "At a charge of −1, it has 4 Ga at 2.02 to 2.06 Å, where As had 4 Ga at 2.43 to 2.47 Å.", "In DD-RSH-CAM some of the charge is in a band at a charge of 0, so that state is left out.", "These further numbers aren't settled. A state at a charge of 0 isn't counted, since some of the charge is in a band. If it is counted, then by DD-RSH-CAM's own states, at 0 and −1, (0/−1) lies 0.10 eV above the valence-band top. The energy of so spread a hole depends on the cell. At its one k-point, the perfect crystal's highest filled level lies 0.22 eV below the valence-band top, and the hole gains up to 0.16 eV by exchange with itself.", "The remaining notes are on the crystal's structure and ground state.", "At its size, the gap in r²SCAN is typically 20 to 40% too narrow, by our tests, and can be under half the real one."]}, "run_times": {"this_property": ["Our DFT code, r²SCAN DFPT permittivity and Born charges with their ground state (10 atoms, 121 k-points, 484-point k-mesh for the density and further k-points of its own for the field's response): 2.3 min on 16 vCPUs (AMD EPYC).", "Our DFT code, RPA@r²SCAN dielectric matrix at one q-point with its ground state (10 atoms, 4 k-points, 926 empty bands, 150 eV screening cutoff): 12 s on 16 vCPUs (AMD EPYC).", "Our DFT code, DD-RSH-CAM single point (10 atoms, 100 k-points): 69 s on 16 vCPUs (Intel Xeon 6975P-C).", "Our DFT code, DD-RSH-CAM's screened stand-in single point with band energies (10 atoms, 100 k-points, bands at 2 k-points): 2.4 min on 16 vCPUs (AMD EPYC).", "Our DFT code, r²SCAN single point (10 atoms, 49 k-points): 7 s on 4 vCPUs (Intel Xeon 6975P-C).", "Our DFT code, HSE06 single point with band energies (10 atoms, 100 k-points, bands at 2 k-points): 1.9 min on 16 vCPUs (AMD EPYC).", "Our DFT code, r²SCAN single point with band energies (10 atoms, 100 k-points, bands at 4 k-points): 11 s on 4 vCPUs (AMD EPYC).", "Our DFT code, r²SCAN DFPT Γ-point phonons, permittivity and Born charges with their ground state (10 atoms, 121 k-points, 484-point k-mesh for the density and further k-points of its own for the field's response): 3.0 min on 16 vCPUs (AMD EPYC).", "pydefect, finite-size charge corrections, 10 runs: 2 s each on 4 vCPUs, summing to 20 s.", "Its runs, timed or not, include those on the perfect crystal, and the semilocal search for the defect's structures."]}}